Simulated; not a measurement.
{"formula": "CaZnSi2O6", "space_group": "C2/c", "property": "point defect", "of": {"defect": "O vacancy", "site": ["O", "8f", 0.1396, 0.2492, 0.6775]}, "method": {"name": "DD-RSH-CAM supercell at one k-point, with the atoms held where r²SCAN left them after a search in PBEsol, and corrected for its size", "program": "VASP 6.6.1, with our DFT code for the band gap and the permittivities, and pydefect 0.10.1 for the correction", "known_error": "Seven anion vacancies' levels were 0.2 eV from measured ones on average."}, "notes": ["Only the nearest neighbours are listed, so longer bonds may be left out.", "In our tests on nine oxides of Zn, Cd or main-group metals, DD-RSH-CAM's gap was always wider than the measured one, by 0.7 eV on average. So this gap may be too wide, and levels may lie nearer one edge or both than is given.", "The remaining notes are on the crystal's structure and ground state.", "The gap in r²SCAN is typically 20 to 30% too narrow, by our tests."], "caution": "Some of these results are doubtful; see the notes after them.", "values": {"host_band_gap_eV": 8.33, "stable_charges": [2, 0], "further_charges_may_be_stable": true, "transition_levels": [{"charges": "+2/0", "above_valence_band_eV": 5.2, "below_conduction_band_eV": 3.13}]}, "structure": {"cell": {"a": 9.815, "b": 8.95, "c": 5.256, "beta": 105.93}, "sites": [["Ca", "4e", 0, 0.2009, 0.25], ["Zn", "4e", 0, 0.5943, 0.25], ["Si", "8f", 0.2136, 0.0927, 0.7699], ["O", "8f", 0.1164, 0.4111, 0.1439], ["O", "8f", 0.1396, 0.2492, 0.6775], ["O", "8f", 0.1499, 0.0186, 0.005]], "relaxed_in": "r²SCAN", "starting_structure": "a measured one from the Crystallography Open Database"}, "ground_state": {"method": "r²SCAN", "program": "our DFT code", "energy_above_hull_meV_per_atom": 10, "magnetic_order": "none"}, "notes_on_the_results": {"notes": ["Charges from +2 to 0 were calculated, in a supercell of 80 atoms whose images lie 9.8 Å apart. There, at one mean-value k-point, away from Γ, VASP relaxed eight defect structures with PBEsol, and then, with r²SCAN, the best at each charge that the defect held. A relaxation stops, often at its first step in the second functional, once it is predicted to gain under 4 meV more in the first or 8 meV in the second, and that gain is counted. One that runs out of steps may have up to 50 meV left. The size correction (after Kumagai and Oba) uses a static permittivity of 8.1 to 10.8 by axis. Of three sites it is on the one that is lowest at a charge of +2, by 0.73 and 2.58 eV in PBEsol. Its other charges were started only there, and on another site its levels may differ.", "VASP then ran DD-RSH-CAM on three of the defect's structures and on the perfect cell, with the atoms held. Those are the states that were stable in r²SCAN or might become so, and the hybrid hasn't tested any other charge. The valence-band top is the perfect cell's highest level, moved by r²SCAN's step from its k-point to the true top, and the gap of 8.3 eV is DD-RSH-CAM's by our DFT code. DD-RSH-CAM's share of exact exchange falls from 100% at short range to 33% at long range, which is the inverse of the crystal's electronic permittivity, and is half way between at 0.3 Å.", "As the Fermi level rises through the gap, the defect's charge goes from +2 to 0. (+2/0) lies 5.20 eV above the valence-band top and 3.13 eV below the conduction-band bottom. It takes more than one electron at once (negative U), and there the charge +1 lies 0.76 eV higher. No negative state was found to be stable in the gap.", "Counting from the valence-band top, the study from r²SCAN's energies, in HSE06's gap of 6.2 eV, has (+2/0) at 3.49 eV. That puts (+2/0) 2.69 eV below HSE06's conduction-band bottom.", "At a charge of +2, one Si atom nearby moves 1.2 Å away from the site, and then has 4 O at 1.59 to 1.71 Å. At a charge of 0, its nearest Si (at first 1.59 Å away) moves about 0.2 Å inwards.", "At a charge of +2, DD-RSH-CAM leaves a force of 0.7 eV/Å, net of any in the perfect cell, on an atom, so that state might gain up to some tenths of an eV by relaxing.", "No run was made at a negative charge, since the search stops where PBEsol shows no level of the defect's own for more electrons, so such a state isn't ruled out."]}, "run_times": {"this_property": ["Our DFT code, r²SCAN DFPT permittivity and Born charges with their ground state (20 atoms, 45 k-points, further k-points of its own for the field's response): 17 s on 16 vCPUs (AMD EPYC).", "Our DFT code, RPA@r²SCAN dielectric matrix at one q-point with its ground state (20 atoms, 2 k-points, 926 empty bands, 150 eV screening cutoff): 19 s on 16 vCPUs (AMD EPYC).", "Our DFT code, DD-RSH-CAM single point (20 atoms, 30 k-points): 52 s on 16 vCPUs (AMD EPYC).", "Our DFT code, DD-RSH-CAM's screened stand-in single point with band energies (20 atoms, 30 k-points, bands at 2 k-points): 76 s on 16 vCPUs (AMD EPYC).", "Our DFT code, r²SCAN single point (20 atoms, 45 k-points): 12 s on 4 vCPUs (AMD EPYC).", "Our DFT code, HSE06 single point with band energies (20 atoms, 30 k-points, bands at 2 k-points): 49 s on 16 vCPUs (AMD EPYC).", "Our DFT code, r²SCAN single point with band energies (20 atoms, 90 k-points, bands at 4 k-points): 29 s on 4 vCPUs (AMD EPYC).", "Our DFT code, r²SCAN DFPT Γ-point phonons, permittivity and Born charges with their ground state (20 atoms, 45 k-points, further k-points of its own for the field's response): 28 s on 16 vCPUs (AMD EPYC).", "pydefect, finite-size charge corrections, 10 runs: 2 to 3 s each on 4 vCPUs, summing to 25 s.", "Its runs, timed or not, include those on the perfect crystal, and the semilocal search for the defect's structures."]}}